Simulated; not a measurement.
{"formula": "CuTiO3", "space_group": "P-1", "property": "band gap and magnetic moments under pressure", "method": {"name": "r²SCAN, from cells of slightly less and more volume with the shape and atoms relaxed, at 0 K", "program": "dft", "known_error": "In our tests of r²SCAN on nine mostly stiff crystals without moments, the gap's dE/d ln V was on average 1.0 eV from the measured one and its dE/dP 7 meV per GPa, though a soft crystal's error per GPa can be many times that, and those tests say nothing of a magnet's slopes."}, "notes": ["The remaining notes are on the crystal's structure and ground state.", "r²SCAN can choose the wrong magnetic order, or give one to a crystal that really has none."], "caution": "Some of these results are doubtful; see the notes after them.", "values": {"gap_slope_with_pressure_meV_per_GPa": 5.4, "gap_slope_with_log_volume_eV": -0.51, "least_direct_gap_slope_with_log_volume_eV": null, "log_moment_slope_with_log_volume": 0.2, "hydrostatic_bulk_modulus_GPa": 93.7}, "structure": {"cell": {"a": 4.893, "b": 5.1, "c": 5.256, "alpha": 65.58, "beta": 88.07, "gamma": 63.66}, "sites": [["Cu", "2i", 0.1475, 0.2056, 0.4499], ["Ti", "2i", 0.3532, 0.791, 0.0546], ["O", "2i", 0.0454, 0.0026, 0.2476], ["O", "2i", 0.3128, 0.2398, 0.7609], ["O", "2i", 0.3889, 0.3765, 0.2067]], "relaxed_in": "r²SCAN", "starting_structure": "a calculated one from the Alexandria database"}, "ground_state": {"method": "r²SCAN", "program": "dft", "energy_above_hull_meV_per_atom": 50, "band_gap_eV": 1.19, "magnetic_order": "antiferromagnetic"}, "notes_on_the_results": {"notes": ["With 2% less and more volume (steps of 0.02 in ln V), and the shape and atoms relaxed, in the same magnetic order, the pressure changes by +2.21 and −1.54 GPa, which is a bulk modulus of 93.7 GPa. Each 1% of volume changes a by 0.08%, b by 0.20% and c by 0.08%, and the angles too.", "The r²SCAN gap changes by +7 meV when squeezed and by −13 meV when stretched, so dE/d ln V is −0.51 eV and dE/dP is 5.4 meV per GPa. The two sides differ, so that slope is rough.", "The least direct gap changes by −126 meV when squeezed and by +80 meV when stretched. Those make no single slope. The squeezed side alone gives a dE/d ln V of 6.30 eV and the stretched side 4.00, and neither counts as a result.", "The integral of the spin density's size, which is 0.20 μB per atom, changes by −0.37% when squeezed and by +0.41% when stretched, so d ln m/d ln V is 0.20.", "A slope of under 1 eV in the volume is within the method's error, so even its sign is unsure.", "The remaining notes are on the crystal's structure and ground state.", "Without a U, the gap in r²SCAN of a compound with moments on an open d shell can be several times too narrow."]}, "run_times": {"this_property": ["r²SCAN relaxation in a fixed cell, 11 runs (20 atoms, 196 k-points, spin-polarised): from 23 s (1 step) to 65 s (5 steps) on 16 vCPUs (AMD EPYC), summing to 8.4 min.", "r²SCAN single point with band energies, 3 runs (20 atoms, 196 k-points, spin-polarised): from 29 s to 34 s (both of those: bands at 97 k-points) on 16 vCPUs (AMD EPYC), summing to 93 s.", "Together these used 2.6 vCPU-hours."]}}